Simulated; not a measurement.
{"subject": "4H-SiC with Mn on 6.25% of the C sites (3.0×10²¹ cm⁻³)", "series": ["Dopants on 6.25% of the C sites of 4H-SiC (3.0×10²¹ cm⁻³)", "Mn on C in 4H-SiC"], "host": {"name": "4H-SiC", "space_group": "P6_3mc", "conventional_vectors_ang": {"a": [1.539, -2.665, 0.0], "b": [-3.078, 0.0, 0.0], "c": [0.0, 0.0, -10.077]}, "about": "Its lattice was relaxed beforehand in our DFT code, with r²SCAN.", "conduction_edge_at": "M", "valence_edge_at": "Γ"}, "cell": {"about": "One neutral dopant in a periodic cell with the undoped lattice, so the dopants form an ordered array, all of them substitutional, with no pairs, clusters or compensating defects. It doesn't show whether so much can be dissolved, or how much of it would be active in a real sample. In particular, one neutral dopant can't form a negative DX centre by taking another's electron.", "formula": "Si16C15Mn", "nearest_dopants_apart_ang": 6.2, "vectors_ang": [[6.156, 0.0, 0.0], [-3.078, 5.331, 0.0], [0.0, 0.0, 10.077]]}, "structure": {"method": "r²SCAN in VASP 6.6.1 (our patched build), on a k-mesh of 4×4×4, shifted off Γ, with our own optimiser. PBEsol first relaxed 9 starts with no symmetry in a cell of 72 atoms: the dopant on each of the 2 distinct sites, and on the best one or two, with its neighbours moved out or in, with a bond broken in either of two ways, and shaken. r²SCAN then relaxed the lowest few there, each with the symmetry that it nearly had, and the best once more with no symmetry and a bond stretched. The lowest, and up to three others that might be lower at this concentration, were then relaxed in this cell. A form with less symmetry is taken only if it's lower by about 0.03 eV. In r²SCAN, a dopant whose valence differs from the replaced atom's began with a moment, and unless one is given lost it, or was lower without it. A hybrid's own relaxation, which wasn't run, might trap a carrier that this leaves free.", "known_error": "The search can miss a lower form for a dopant with two or more spare electrons. ", "site": "C 2b, beside 4 Si (hexagonal)", "point_group": "m", "keeps_the_site's_symmetry": false, "dopant's_move_ang": 1.02, "bonds_ang": ["Si 2.065", "Si 2.087", "Si 2.087", "Si 2.553"], "moment_bohr_magnetons": 1.0, "the_replaced_atom's_bonds_ang": ["Si 1.883", "Si 1.883", "Si 1.883", "Si 1.895"], "atoms_near_the_dopant_ang": ["Mn 0.000 0.000 0.000", "Si -0.998 0.576 -1.713", "Si 0.897 1.420 1.239", "Si -0.782 -1.487 1.239", "C 0.812 -2.264 0.449", "C 2.367 0.429 0.449", "Si -2.049 1.183 0.960", "C 0.694 1.365 -2.061", "C -0.835 -1.284 -2.061", "Si 2.238 0.452 -1.439", "Si 0.727 -2.164 -1.439", "Si 2.319 -1.339 1.104"], "other_forms": [{"energy_over_it_eV": 0.25, "site": "C 2b, beside 4 Si (hexagonal)", "point_group": "3m", "keeps_the_site's_symmetry": true, "dopant's_move_ang": 1.29, "bonds_ang": ["Si 2.067", "Si 2.067", "Si 2.067", "C 2.196", "C 2.196", "C 2.196", "Si 2.593", "Si 2.593", "Si 2.593", "Si 3.049"], "moment_bohr_magnetons": 1.0}], "notes": ["Another site or form lies close, and the other methods might prefer it."]}, "lattice_strain": {"method": "r²SCAN in VASP 6.6.1 (our patched build): the doped cell's stress, less the undoped cell's and corrected for the plane waves' cutoff and the forces left on its atoms, over the host's stiffness. This is the strain that would free the cell, to first order, averaged over the dopant's orientations. It includes the free carriers' own effect. The bands below are at the undoped lattice, and the gap's further change is the undoped host's under this strain, in r²SCAN.", "known_error": "Against measured lattices, for 17 dopants in Si, Ge, diamond, GaAs, GaSb and two oxides, the median error in the strain over the dopants' density was 0.25 Å³, or 9%, with every sign right, which passed our check. In those oxides, Nb's in SrTiO₃ was 1% too large, and Sn's in In₂O₃ 37% too small. It has no layered host.", "mean_linear_strain_percent": 0.757, "by_axis_percent": {"across c": 0.472, "along c": 1.326}, "linear_strain_over_the_dopants'_density_ang3": 2.5, "gap's_further_change_eV": -0.064}, "bands": {"method": "Each method is a self-consistent run in VASP 6.6.1 (our patched build) on the structure above, with a Gaussian smearing of 0.08 eV and no spin–orbit coupling. Our own script unfolds its orbitals by projecting them on the host's Bloch states. A doped cell's band edge is where most of the weight of the host's edge state has gone, so the dopant's own states may lie in the gap beyond it. Where the dopant splits degenerate states, an edge or valley is the mean of those that fold onto one k-point of the cell. Changes are from the same cell with no dopant, and an edge's own shift is against the mean potential at the cores of the host's atoms beyond the dopant's neighbours. A share on an atom is that of the weight within all the atoms' spheres. Carriers count as free where over half of their orbital (or 35%, if that gives a whole number of them) lies on the host's few states nearest the edge, or nearly all on its nearest dozen, and the edge itself holds some. Two filled orbitals that share one such state evenly count as one. The plane waves reach 430 eV, with the PAW files C_GW, Mn_pv and Si_GW. Levels are from the doped cell's valence edge, and their ranges are over the k-points that were run. The dopant's own are the states with over a quarter of their weight on it, within the energies that were looked at. For these levels, an edge that isn't well defined is taken as the undoped cell's, aligned by the potential at the cores, or, in a cell with no free carriers or partly filled band, as its lowest empty level, if that is higher.", "known_error": "Which of a dopant's carriers are bound, and its own levels, weren't checked against measurements, and one dopant in a cell can't be a mixture of charge states. Mo on 6.25% of In₂O₃'s In sites has no free electrons here in HSE06, though measured Mo-doped films have 2 to 5×10²⁰ cm⁻³. In our tests on F in ZnO and Al in Si, a cutoff of 620 eV with finer grids moved the meta-GGAs' change of gap, Fermi level and mass by at most 1%. For Al in 54 atoms of Si, a finer k-mesh moved HSE06's by 3%, 1% and under 1%. The array's shape matters. For 147 dopants in two shapes of cell, scaled to one concentration, r²SCAN's change of gap differed by a median of 0.012 eV (28% of it), and for one in ten by over 0.04 eV, or more than its own size. ", "r²SCAN, a meta-GGA": {"k_mesh": "6×6×6, shifted off Γ", "spin": "It was started with a moment, and the array's moments are all parallel. An edge's level is the two spins' mean.", "outcome": "It gives no free carriers.", "moment_bohr_magnetons": {"cell": 1.0, "in_the_dopant's_sphere": 1.23, "in_its_neighbours'": -0.1}, "undoped_gap_eV": 2.605, "conduction_edge": {"note": "It isn't well defined, since the dopant spreads its weight over levels that lie well apart.", "split_in_the_minority_spin_between": [{"shift_eV": -0.568, "weight_percent": 23}, {"shift_eV": 0.158, "weight_percent": 21}, {"shift_eV": 0.249, "weight_percent": 28}, {"shift_eV": 0.484, "weight_percent": 9}]}, "valence_edge": {"shift_eV": -0.21, "weight_kept_percent": 69, "on_the_dopant_percent": 5.6, "split_in_the_majority_spin_between": [{"shift_eV": -0.281, "weight_percent": 28}, {"shift_eV": -0.187, "weight_percent": 37}, {"shift_eV": 0.475, "weight_percent": 9}], "minority_spin_over_majority_eV": -0.002}, "gap_between_the_cell's_filled_and_empty_bands_at_the_k_points_run_eV": 0.252, "impurity_bands_in_the_gap": [{"spin": "minority", "mean_eV": 0.13, "range_eV": [-0.29, 0.4], "filled_percent": 100, "on_the_dopant_percent": 49, "on_its_neighbours_percent": 21, "can_hold_electrons": 1}, {"spin": "majority", "mean_eV": 0.45, "range_eV": [0.12, 0.73], "filled_percent": 100, "on_the_dopant_percent": 65, "on_its_neighbours_percent": 12, "can_hold_electrons": 2}, {"spin": "minority", "mean_eV": 0.76, "range_eV": [0.45, 1.2], "filled_percent": 100, "on_the_dopant_percent": 58, "on_its_neighbours_percent": 18, "can_hold_electrons": 1}, {"spin": "majority", "mean_eV": 1.07, "range_eV": [0.69, 1.34], "filled_percent": 100, "on_the_dopant_percent": 79, "on_its_neighbours_percent": 6, "can_hold_electrons": 2}, {"spin": "minority", "mean_eV": 1.11, "range_eV": [0.83, 1.34], "filled_percent": 100, "on_the_dopant_percent": 64, "on_its_neighbours_percent": 16, "can_hold_electrons": 1}, {"spin": "minority", "mean_eV": 1.74, "range_eV": [1.38, 1.94], "filled_percent": 100, "on_the_dopant_percent": 75, "on_its_neighbours_percent": 9, "can_hold_electrons": 1}], "dopant's_own_levels": [{"shell": "d", "lies": "in the gap", "spin": "majority", "mean_eV": 0.66, "range_eV": [-0.37, 1.34], "filled_percent": 100, "on_the_dopant_percent": 70}, {"shell": "d", "lies": "in the gap", "spin": "minority", "mean_eV": 1.03, "range_eV": [-0.29, 1.94], "filled_percent": 100, "on_the_dopant_percent": 63}, {"shell": "d", "lies": "in the conduction band", "spin": "majority", "mean_eV": 3.65, "range_eV": [2.45, 5.42], "filled_percent": 0, "on_the_dopant_percent": 39}, {"shell": "d", "lies": "in the conduction band", "spin": "minority", "mean_eV": 3.89, "range_eV": [2.31, 5.84], "filled_percent": 0, "on_the_dopant_percent": 49}], "energies_looked_at_eV": [-1.2, 6.3]}, "TASK, a meta-GGA made for band gaps": {"k_mesh": "6×6×6, shifted off Γ", "spin": "It was started with a moment, and the array's moments are all parallel. An edge's level is the two spins' mean.", "outcome": "It gives no free carriers.", "moment_bohr_magnetons": {"cell": 1.0, "in_the_dopant's_sphere": 1.41, "in_its_neighbours'": -0.19}, "undoped_gap_eV": 2.955, "conduction_edge": {"note": "It isn't well defined, since the dopant spreads its weight over levels that lie well apart.", "split_in_the_minority_spin_between": [{"shift_eV": -0.632, "weight_percent": 24}, {"shift_eV": 0.14, "weight_percent": 22}, {"shift_eV": 0.236, "weight_percent": 29}, {"shift_eV": 0.538, "weight_percent": 8}]}, "valence_edge": {"shift_eV": -0.218, "weight_kept_percent": 69, "on_the_dopant_percent": 7.6, "split_in_the_majority_spin_between": [{"shift_eV": -0.324, "weight_percent": 22}, {"shift_eV": -0.194, "weight_percent": 36}, {"shift_eV": -0.067, "weight_percent": 11}], "minority_spin_over_majority_eV": -0.007}, "gap_between_the_cell's_filled_and_empty_bands_at_the_k_points_run_eV": 0.192, "impurity_bands_in_the_gap": [{"spin": "majority", "mean_eV": 0.23, "range_eV": [-0.03, 0.54], "filled_percent": 100, "on_the_dopant_percent": 64, "on_its_neighbours_percent": 12, "can_hold_electrons": 1}, {"spin": "minority", "mean_eV": 0.27, "range_eV": [-0.16, 0.59], "filled_percent": 100, "on_the_dopant_percent": 47, "on_its_neighbours_percent": 24, "can_hold_electrons": 1}, {"spin": "majority", "mean_eV": 0.5, "range_eV": [0.35, 0.66], "filled_percent": 100, "on_the_dopant_percent": 68, "on_its_neighbours_percent": 10, "can_hold_electrons": 1}, {"spin": "majority", "mean_eV": 0.93, "range_eV": [0.64, 1.12], "filled_percent": 100, "on_the_dopant_percent": 81, "on_its_neighbours_percent": 6, "can_hold_electrons": 1}, {"spin": "minority", "mean_eV": 0.94, "range_eV": [0.63, 1.46], "filled_percent": 100, "on_the_dopant_percent": 57, "on_its_neighbours_percent": 19, "can_hold_electrons": 1}, {"spin": "majority", "mean_eV": 1.27, "range_eV": [1.11, 1.51], "filled_percent": 100, "on_the_dopant_percent": 80, "on_its_neighbours_percent": 6, "can_hold_electrons": 1}, {"spin": "minority", "mean_eV": 1.32, "range_eV": [1.05, 1.58], "filled_percent": 100, "on_the_dopant_percent": 63, "on_its_neighbours_percent": 16, "can_hold_electrons": 1}, {"spin": "minority", "mean_eV": 2.03, "range_eV": [1.58, 2.25], "filled_percent": 100, "on_the_dopant_percent": 76, "on_its_neighbours_percent": 9, "can_hold_electrons": 1}], "dopant's_own_levels": [{"shell": "d", "lies": "in the gap", "spin": "majority", "mean_eV": 0.61, "range_eV": [-1.06, 1.51], "filled_percent": 100, "on_the_dopant_percent": 70}, {"shell": "d", "lies": "in the gap", "spin": "minority", "mean_eV": 1.26, "range_eV": [-0.16, 2.25], "filled_percent": 100, "on_the_dopant_percent": 63}, {"shell": "d", "lies": "in the conduction band", "spin": "majority", "mean_eV": 3.96, "range_eV": [2.72, 5.91], "filled_percent": 0, "on_the_dopant_percent": 39}, {"shell": "d", "lies": "in the conduction band", "spin": "minority", "mean_eV": 4.38, "range_eV": [2.62, 7.36], "filled_percent": 0, "on_the_dopant_percent": 49}], "energies_looked_at_eV": [-1.1, 6.7]}, "LAK, a meta-GGA made for gaps and bonding": {"k_mesh": "6×6×6, shifted off Γ", "spin": "It was started with a moment, and the array's moments are all parallel. An edge's level is the two spins' mean.", "outcome": "It gives no free carriers.", "moment_bohr_magnetons": {"cell": 1.0, "in_the_dopant's_sphere": 1.31, "in_its_neighbours'": -0.13}, "undoped_gap_eV": 3.008, "conduction_edge": {"note": "It isn't well defined, since the dopant spreads its weight over levels that lie well apart.", "split_in_the_minority_spin_between": [{"shift_eV": -0.699, "weight_percent": 22}, {"shift_eV": 0.073, "weight_percent": 22}, {"shift_eV": 0.216, "weight_percent": 29}, {"shift_eV": 0.414, "weight_percent": 8}]}, "valence_edge": {"shift_eV": -0.205, "weight_kept_percent": 69, "on_the_dopant_percent": 4.8, "split_in_the_majority_spin_between": [{"shift_eV": -0.27, "weight_percent": 29}, {"shift_eV": -0.184, "weight_percent": 37}, {"shift_eV": 0.552, "weight_percent": 9}], "minority_spin_over_majority_eV": -0.003}, "gap_between_the_cell's_filled_and_empty_bands_at_the_k_points_run_eV": 0.377, "impurity_bands_in_the_gap": [{"spin": "minority", "mean_eV": 0.23, "range_eV": [-0.2, 0.5], "filled_percent": 100, "on_the_dopant_percent": 49, "on_its_neighbours_percent": 22, "can_hold_electrons": 1}, {"spin": "majority", "mean_eV": 0.49, "range_eV": [0.18, 0.8], "filled_percent": 100, "on_the_dopant_percent": 67, "on_its_neighbours_percent": 11, "can_hold_electrons": 2}, {"spin": "minority", "mean_eV": 0.89, "range_eV": [0.57, 1.34], "filled_percent": 100, "on_the_dopant_percent": 58, "on_its_neighbours_percent": 18, "can_hold_electrons": 1}, {"spin": "majority", "mean_eV": 1.1, "range_eV": [0.77, 1.37], "filled_percent": 100, "on_the_dopant_percent": 80, "on_its_neighbours_percent": 6, "can_hold_electrons": 2}, {"spin": "minority", "mean_eV": 1.26, "range_eV": [0.95, 1.53], "filled_percent": 100, "on_the_dopant_percent": 63, "on_its_neighbours_percent": 17, "can_hold_electrons": 1}, {"spin": "minority", "mean_eV": 1.9, "range_eV": [1.55, 2.09], "filled_percent": 100, "on_the_dopant_percent": 74, "on_its_neighbours_percent": 9, "can_hold_electrons": 1}], "dopant's_own_levels": [{"shell": "d", "lies": "in the gap", "spin": "majority", "mean_eV": 0.69, "range_eV": [-0.3, 1.37], "filled_percent": 100, "on_the_dopant_percent": 71}, {"shell": "d", "lies": "in the gap", "spin": "minority", "mean_eV": 1.17, "range_eV": [-0.2, 2.09], "filled_percent": 100, "on_the_dopant_percent": 63}, {"shell": "d", "lies": "in the conduction band", "spin": "majority", "mean_eV": 3.91, "range_eV": [2.72, 5.74], "filled_percent": 0, "on_the_dopant_percent": 40}, {"shell": "d", "lies": "in the conduction band", "spin": "minority", "mean_eV": 4.23, "range_eV": [2.57, 6.21], "filled_percent": 0, "on_the_dopant_percent": 48}], "energies_looked_at_eV": [-1.2, 6.7]}, "no_result": {"HSE06": "The electrons didn't stay self-consistent in HSE06 once further k-points were added."}, "agreement": "The methods agree on the number of free carriers."}, "run_times": ["PBEsol relaxation of a doped cell in VASP, 9 runs (72 atoms): 494 to 1,689 s each on 8 vCPUs (AMD EPYC).", "r²SCAN relaxation of a doped cell in VASP, 4 runs (72 atoms): 864 to 1,545 s each on 32 vCPUs (AMD EPYC).", "r²SCAN relaxation of a doped cell in VASP, 2 runs (32 atoms): 678 to 1,221 s each on 16 vCPUs (AMD EPYC).", "r²SCAN stress of the doped cell in VASP (32 atoms): 1,566 s on 16 vCPUs (AMD EPYC).", "r²SCAN stress of the undoped cell in VASP (32 atoms): 356 s on 8 vCPUs (AMD EPYC).", "r²SCAN bands of the doped cell in VASP (32 atoms): 543 s on 32 vCPUs (AMD EPYC).", "r²SCAN bands of the undoped cell in VASP (32 atoms): 197 s on 16 vCPUs (AMD EPYC).", "TASK bands of the doped cell in VASP (32 atoms): 416 s on 32 vCPUs (Intel Xeon).", "TASK bands of the undoped cell in VASP (32 atoms): 255 s on 16 vCPUs (AMD EPYC).", "LAK bands of the doped cell in VASP (32 atoms): 608 s on 32 vCPUs (AMD EPYC).", "LAK bands of the undoped cell in VASP (32 atoms): 255 s on 16 vCPUs (AMD EPYC).", "the doped cell's bands in VASP, with no result: 21,403 s on 32 vCPUs (AMD EPYC)."]}